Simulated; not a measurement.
{"property": "adsorption energy", "adsorbate": "TiCl4", "adsorbate_name": "titanium tetrachloride", "adsorbate_formula": "Cl4Ti", "surface": "bare monoclinic HfO₂(-111)", "series": ["Adsorption of compounds of Ti on bare monoclinic HfO₂(-111), changing the ligands", "Adsorption of the compounds MCl4 on bare monoclinic HfO₂(-111), changing the central atom M", "Adsorption of TiCl4 on bare oxides, changing the oxide", "Adsorption of TiCl4 on bare HfO₂, changing its form and face", "Adsorption of TiCl4 on monoclinic HfO₂(-111), changing how the surface is ended"], "definition": "The energy of the slab with one adsorbate, less those of the relaxed clean slab and the free adsorbate, so that a negative one means binding. It has no zero-point, thermal or spin–orbit term.", "method": "Plane-wave PAW DFT, with a dipole correction and Gaussian smearing of 0.01 eV, extrapolated to none. r²SCAN+rVV10 relaxed the slabs at a cutoff of 570 eV with the Γ point. rev-vdW-DF2, RPBE-D3, HSE06-D3 and ωB97M-V are self-consistent single points on those structures, at 510 eV (570 for ωB97M-V). D3 is the dftd3 library's, with zero damping for RPBE and Becke–Johnson damping for HSE06. The free adsorbate is in a box, at Γ. The DFT code's cutoffs are the middle of a smooth edge, and its single points have its search for lower electronic states. The slab's runs have no spin, and that with the adsorbate was tested for a magnetic state.", "slab": "The slab was cut from the bulk crystal, with 3 trilayers, of which the lowest is held. Its back is bare and relaxed. Its cell has 72 O and 36 Hf, and one adsorbate on one side, which is 0.76 per nm².", "search": "The learned potential PET-MAD with D3 and another learned potential proposed poses from 208 starts and 72 further moves. DFT took a few steps in 10 trials, and went on to relax 3. The search was for the whole molecule, and didn't look for its reactions, whose products may lie much lower. Starts were put in contact, so a barrier may lie between the gas and a structure here.", "known_errors": "Against 25 measured energies of small molecules on bare MgO, TiO₂ and ZnO, r²SCAN+rVV10 passed our check. It missed them by 0.12 eV on average (20% of their mean), always binding too strongly, and changes between like cases by 0.08 eV (23%). The other methods' errors in the energies were 9% in rev-vdW-DF2, 17% in RPBE-D3, 24% in HSE06-D3 and 19% in ωB97M-V. None of those adsorbates had Cl or Ti, so this case counts as unchecked. In 76 adsorptions of molecules on silicon and, less often, its oxide and nitride, mostly weak ones, the mean differences from our values corrected to CCSD(T) were 8% (0.05 eV) for r²SCAN+rVV10, 10% for rev-vdW-DF2, 12% for ωB97M-V, 15% for RPBE-D3 and 17% for HSE06-D3. In 70 random cases, two searches that were at least as thorough as this one differed by over 0.05 eV in five (by up to 1.2 eV, or about 50%), and in a sixth only one of them found a minimum with the molecule whole. So a lower structure is missed in a few per cent or more. In 25 cases, 1.3 to 2 times the area moved the energy by 0.02 eV on average (1%), and 0.19 at most. In 27 cases on nine crystalline faces, a slab half as thick again moved it by 0.01 eV on average (1%) and 0.08 at most, but on rutile TiO₂(110) the thickness moved it by up to 0.3 eV (12%).", "adsorption_energy_eV": {"r²SCAN+rVV10": -3.1, "rev-vdW-DF2": -2.56, "RPBE-D3": -2.26, "HSE06-D3": -3.38, "ωB97M-V": -3.31}, "agreement": "The 5 functionals agree on the sign. They span 1.12 eV, or 36% of r²SCAN+rVV10's value.", "log10_of_the_desorption_rate_per_s": {"about": "Only an estimate, which takes the binding energy for the barrier. Its prefactor of 1e16 per second is assumed, and could be off by two or three powers of ten. Each 0.1 eV of error in the energy is about another, and r²SCAN+rVV10 mostly binds too strongly, so the true rate is probably higher, and may lie outside the range. A reaction may come first.", "150 °C": {"r²SCAN+rVV10": -21, "range_over_the_functionals": [-24, -11]}, "300 °C": {"r²SCAN+rVV10": -11, "range_over_the_functionals": [-14, -4]}}, "in_r²SCAN+rVV10": {"geometry": {"about": "A bond here is a distance within 0.4 Å of the sum of two covalent radii, or 0.3 Å with H.", "binding": "Its Ti is bonded to 1 O of the surface; 3 of its Cl are each bonded to 1 Hf of the surface.", "bonds_to_the_surface": {"adsorbate Ti (which had bonds to 4 Cl) to surface O (which had bonds to 2 Hf)": {"ang": [1.75], "bond_index_ICOBI": [1.22]}, "adsorbate Cl (which had bonds to 1 Ti) to surface Hf (which had bonds to 6 O)": {"ang": [2.73, 2.77, 2.79], "bond_index_ICOBI": [0.38, 0.35, 0.29]}}, "height_of_its_lowest_Cl_over_the_outermost_O_ang": 1.05, "its_most_changed_bonds_free_and_adsorbed_ang": {"Ti–Cl": [[2.172, 2.536], [2.172, 2.388], [2.172, 2.313], [2.172, 2.187]]}, "largest_move_in_the_slab_but_for_H_ang": {"O": 0.32}, "shortest_distance_to_its_periodic_images_ang": 7.65}, "parts_of_the_energy_eV": {"straining_the_slab": 1.97, "straining_the_adsorbate": 2.5, "joining_the_two_in_those_shapes": -7.57}, "rVV10's_term_within_the_whole_eV": -0.62, "bader_charges_e": {"net_on_the_adsorbate's_atoms": -0.31, "at_its_closest_bonds_before_and_after": {"adsorbate Ti (which had bonds to 4 Cl)": [2.03, 2.13], "surface O (which had bonds to 2 Hf)": [-1.25, -1.17], "adsorbate Cl (which had bonds to 1 Ti)": [-0.51, -0.62], "surface Hf (which had bonds to 6 O)": [2.69, 2.71]}}, "dipole_of_the_free_adsorbate_debye": 0.0, "shift_of_the_vacuum_level_on_adsorption_eV": 0.4, "vibrations": {"about": "Harmonic and unscaled. The slab is fixed but for atoms bonded to the adsorbate (unless 6.5 or more times as heavy as their partner), so some modes are partly the slab's. The zero-point change is with all of it fixed. The adsorbed list has only modes with over 12% of their kinetic energy on the adsorbate, so it may lack the Ti–O stretching against the surface, in which mostly the slab's lighter atom moves. Modes against the surface are rough, and those under 100 cm⁻¹ aren't listed.", "free_per_cm": [505, 502, 502, 384, 133, 133, 133, 113, 113], "adsorbed_per_cm": [807, 482, 451, 367, 308, 293, 221, 217, 211, 208, 194, 186, 182, 173, 171, 162, 154, 153, 147, 143, 126, 115], "change_of_zero_point_energy_on_adsorption_eV": 0.03}, "other_relaxed_structures": [{"binding": "It is split into Cl3Ti (bonded to the surface's Hf and O) and Cl (bonded to the surface's Hf). Within the adsorbate 1 Ti–Cl bond opened.", "energy_from_the_same_zero_eV": -3.03}], "structure": {"about": "In Å, from the slab's nearest atom, with z along the outward normal.", "cell_ang": [[11.87, 0.0, 0.0], [-4.945, 11.033, 0.0], [0.0, 0.0, 30.0]], "adsorbate": ["Ti -0.41 -0.85 1.47", "Cl -2.08 0.84 1.72", "Cl 1.19 -2.76 1.00", "Cl -1.97 -2.55 1.54", "Cl 0.79 -0.26 3.20"], "nearest_atoms_of_the_slab": ["O 0.00 0.00 0.00", "Hf -1.78 1.13 -0.97", "Hf 0.87 -4.04 -1.43", "Hf -2.29 -2.85 -1.22", "O 2.84 -4.54 -0.74", "O -0.32 -2.23 -1.53", "O -2.82 -0.78 -0.77", "O 2.83 -0.69 -0.62", "O -3.49 -4.45 -0.56", "O -2.82 2.98 -0.58", "O 2.11 -2.51 -2.24", "Hf 3.96 -2.62 -0.95", "O -1.04 -4.59 -1.01", "Hf 1.05 -0.71 -1.71", "O -0.36 2.68 -0.93"]}}, "orbital_levels_from_the_vacuum_eV": {"about": "A thin slab's edges differ from a thick crystal's, and may be those of either face. An empty level within 1.2 eV of the vacuum is left out.", "r²SCAN+rVV10": {"clean_slab_over_the_whole_zone": {"highest_filled": -6.84, "lowest_empty": -2.36}, "free_adsorbate": {"highest_filled": -8.6, "lowest_empty": -4.53}, "clean_slab_on_the_mesh": {"highest_filled": -6.86, "lowest_empty": -2.3}, "with_the_adsorbate_on_the_mesh": {"highest_filled": -7.26, "lowest_empty": -4.96, "shares_of_those_on_the_adsorbate": [0.0, 0.98]}}, "HSE06": {"clean_slab_over_the_whole_zone": {"highest_filled": -7.52, "lowest_empty": -1.91}, "free_adsorbate": {"highest_filled": -9.23, "lowest_empty": -4.11}, "with_the_adsorbate_on_the_mesh": {"highest_filled": -7.96, "lowest_empty": -4.45, "shares_of_those_on_the_adsorbate": [0.0, 0.97]}}}, "runs_below": "They are those on the slab with its adsorbate, and any that ran out of memory. The references' had like inputs, and are left out with their warnings. The first steps were stopped after six on purpose, which the DFT code can call a failure.", "run_times": ["relaxations with a learned potential, and not DFT, 2 runs (113 atoms): 1 to 11 s each on one shared H100.", "anneals by molecular dynamics, and relaxations with a learned potential, and not DFT (113 atoms): 12 s on one shared H100.", "search for poses with the learned potential PET-MAD-S 1.6.0 and D3 (113 atoms): 709 s on 16 vCPUs (Intel Xeon).", "r²SCAN+rVV10 first steps from several poses in the DFT code, 3 runs (113 atoms): 155 to 308 s each on 8 vCPUs (AMD EPYC).", "r²SCAN+rVV10 relaxation, 3 runs (113 atoms): 61 to 102 s each on 8 vCPUs (AMD EPYC).", "r²SCAN+rVV10 forces at displaced structures, for vibrations, in the DFT code (113 atoms): 1,830 s on 8 vCPUs (AMD EPYC).", "r²SCAN+rVV10 single point, 2 runs (113 atoms): 200 to 290 s each on 8 vCPUs (AMD EPYC).", "rev-vdW-DF2 and RPBE single points (113 atoms): 41 s on 8 vCPUs (AMD EPYC).", "HSE06 single point (113 atoms): 23 s on one H200.", "ωB97M-V single point (113 atoms): 36 s on one H200."]}